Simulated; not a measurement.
{"formula": "ScZrPd2", "space_group": "P4/mmm", "property": "orbital make-up of the electronic states", "method": {"name": "r²SCAN, with Löwdin's projections of the states", "program": "our DFT code", "known_error": "In our tests on 61 crystals, our DFT code and VASP agreed within 0.05 eV on a centre and 1 point on a share nine times in ten, but another choice of orbitals often changes a share by 10 to 60% of itself, and typically moves a centre by 0.1 eV, or by 0.3 for an early metal's d and 0.7 for a metal's p."}, "notes": ["Our DFT code projects the states on free atoms' orbitals, made orthogonal by Löwdin's method, and our own script averages over energy, so counts and shares are approximate.", "A shell's centre is the mean energy of the middle 80% of its filled states, over all its element's atoms, and its marks are the means around their 10% and 90% points. Its count includes its share of the bonds, so a formally empty shell has one too.", "Energies are from the Fermi level, and states are counted down to −12 eV, or −17 for Sc 3d and Zr 4d. A shell may have gaps between its marks, so its centre is a mean and needn't be a level. Weight in a distant band can pull a mark far out, and the centre too.", "Densities of states are of both spins, and are converged to about 5%, except beside narrow peaks and in dips. Those at the Fermi level are averaged over about 0.1 eV, so beside a steep edge they take in its tail.", "The rest of the states lies in shells that aren't named, such as most elements' outer s, or in no orbital, as between the atoms. Most metals' empty p shells aren't projected on, so their neighbours' counts and shares take in part of that weight.", "The d shell of Sc is wide enough to take in part of the neighbours' states, so its weight in the filled states and at the Fermi level can be too high."], "structure": {"cell": {"a": 4.765, "c": 3.221}, "sites": [["Sc", "1a", 0, 0, 0], ["Zr", "1c", 0.5, 0.5, 0], ["Pd", "2e", 0, 0.5, 0.5]], "relaxed_in": "r²SCAN", "starting_structure": "a calculated one from the Alexandria database"}, "values": {"filled_shells": {"Sc 3d": {"electrons_per_atom": 1.7, "centre_eV": -2.45, "lower_mark_eV": -4.7, "upper_mark_eV": -0.2}, "Zr 4d": {"electrons_per_atom": 2.9, "centre_eV": -2.49, "lower_mark_eV": -4.8, "upper_mark_eV": -0.2}, "Pd 4d": {"electrons_per_atom": 9.2, "centre_eV": -3.8, "lower_mark_eV": -4.7, "upper_mark_eV": -2.5}}, "states_at_the_fermi_level_per_eV_per_atom": 0.88, "mean_states_per_eV_per_atom_in_ranges_from_the_fermi_level": {"−1.5 to 0 eV": 0.57, "−0.3 to 0 eV": 0.82, "0 to 0.3 eV": 0.92, "0 to 1.5 eV": 1.16}, "shares_at_the_fermi_level_percent": {"Zr 4d": 41, "Sc 3d": 24, "Pd 4d": 16, "the rest": 19}, "states_at_the_fermi_level_per_eV_per_atom_of_its_element": {"Sc 3d": 0.83, "Zr 4d": 1.45, "Pd 4d": 0.27}}, "ground_state": {"method": "r²SCAN", "program": "our DFT code", "energy_above_hull_meV_per_atom": 58, "magnetic_order": "none"}, "notes_on_the_results": {"notes": ["Within 1.5 eV of the Fermi level the density of states, per eV and atom and averaged over about 0.1 eV, is highest (1.53) at +0.70 eV. Within 1.5 eV of the Fermi level it is lowest (0.38) at −1.40 eV."]}, "run_times": {"this_property": ["Our DFT code, r²SCAN single point with density of states (4 atoms, 704 k-points, 3,920-point k-mesh for the density of states): 46 s on 4 vCPUs (Intel Xeon)."]}}